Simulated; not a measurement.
{"formula": "SrCu4Al4", "space_group": "I4/m", "property": "electric field gradients and quadrupole couplings", "method": {"name": "r²SCAN", "program": "dft", "known_error": "In our tests on 74 crystals, 83 quadrupole couplings of various elements lay typically 10% from the measured ones, and within 25% four times in five, though small ones can be far off."}, "notes": ["The gradients are for atoms at rest. Vzz is the tensor's principal value of largest size. A coupling is the size of eQVzz/h, for the isotope's tabulated quadrupole moment Q (Stone, IAEA, INDC(NDS)-0833, 2021)."], "caution": "Some of these results are doubtful; see the notes after them.", "structure": {"cell": {"a": 8.468, "c": 4.442}, "sites": [["Sr", "2a", 0, 0, 0], ["Cu", "8h", 0.1995, 0.3196, 0], ["Al", "8h", 0.1142, 0.6044, 0]], "relaxed_in": "r²SCAN", "starting_structure": "a calculated one from the Alexandria database"}, "values": {"sites": {"Sr": {"Vzz_1e21_V_per_m2": 6.32, "asymmetry": 0.0, "isotope": "87Sr", "quadrupole_coupling_size_MHz": 46.6, "highest_NQR_line_MHz": 7.77}, "Cu": {"Vzz_1e21_V_per_m2": 4.96, "asymmetry": 0.07, "Vzz_axis": "at right angles to c", "isotope": "63Cu", "quadrupole_coupling_size_MHz": 26.4, "highest_NQR_line_MHz": 13.2}, "Al": {"Vzz_1e21_V_per_m2": -1.58, "asymmetry": 0.84, "isotope": "27Al", "quadrupole_coupling_size_MHz": 5.6, "highest_NQR_line_MHz": 1.52}}}, "ground_state": {"method": "r²SCAN", "program": "dft", "energy_above_hull_meV_per_atom": 100, "magnetic_order": "none"}, "notes_on_the_results": {"notes": ["Among the atoms of Cu, Vzz lies along 2 different directions.", "By Löwdin's projections, Cu's d orbitals hold 9.73 electrons, and dxy + dx²−y² − (dxz + dyz)/2 − dz² is −0.08, with z along the axis of Vzz. These counts move charge from anions to cations, so they compare only between sites with like neighbours, and to about 0.03 electron. A positive imbalance makes Vzz more positive, but uneven p orbitals, which aren't counted, often outweigh it.", "At Sr and Al, a coarser mesh of k-points may change the gradient by up to a quarter, or by 0.04 × 10²¹ V/m² where it is small.", "Where the asymmetry is near 1, Vzz's sign and axis say little."]}, "run_times": {"this_property": ["r²SCAN single point with electric field gradients, 2 runs (9 atoms): 10 s (1,215 k-points) and 22 s (2,560 k-points) on 16 vCPUs (AMD EPYC).", "r²SCAN single point (9 atoms, 648 k-points): 16 s on 4 vCPUs (AMD EPYC).", "Together these used 9.6 vCPU-minutes."]}}